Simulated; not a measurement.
{"formula": "Cs2RbMg3H9", "space_group": "R-3m", "property": "band gap", "method": {"name": "HSE06, without phonons or spin–orbit coupling, but for the values that name the coupling", "program": "dft", "known_error": "In our tests on 150 semiconductors to which it gave 1 to 4 eV, HSE06 missed the measured gap by 0.3 eV on average, and was up to about 1 eV too narrow in ionic ones."}, "notes": ["HSE06's band edges were sought on its k-mesh, at points where the ground state's bands lie at or near their edges, and where its own levels pointed to a narrower gap. So a place that symmetry doesn't fix is usually taken from those bands, and is only rough.", "Coordinates of k are in the reciprocal axes of the conventional cell."], "structure": {"cell": {"a": 6.147, "c": 22.175}, "sites": [["Cs", "6c", 0, 0, 0.2134], ["Rb", "3a", 0, 0, 0], ["Mg", "3b", 0, 0, 0.5], ["Mg", "6c", 0, 0, 0.3786], ["H", "9e", 0.5, 0, 0], ["H", "18h", 0.1381, 0.8619, 0.5596]], "relaxed_in": "r²SCAN", "starting_structure": "a calculated one, made by putting other elements into a structure from the Materials Project or the Crystallography Open Database and relaxing it with the learned potential PET-OMat"}, "values": {"band_gap_eV": 3.82, "gap_type": "indirect", "valence_top_at": "zone-boundary point k = (0.5, 0, 0.5)", "conduction_bottom_at": "zone-boundary point k = (0, 0, 1.5)", "least_direct_gap_eV": 4.46, "least_direct_gap_at": "near k = (0.05, 0, 1.13)", "band_gap_with_spin_orbit_eV": 3.83}, "ground_state": {"method": "r²SCAN", "program": "dft", "energy_above_hull_meV_per_atom": 4, "band_gap_eV": 3.43, "magnetic_order": "none"}, "notes_on_the_results": {"notes": ["The gap with spin–orbit coupling is HSE06's, plus the 0.01 eV that the coupling adds to the gap in r²SCAN on this structure."]}, "run_times": {"this_property": ["HSE06 single point with band energies (15 atoms, 25 k-points, bands at 3 k-points): 13 s on 16 vCPUs (Intel Xeon).", "r²SCAN+SOC single point with band energies (15 atoms, 49 k-points, with a search for the band edges over many further k-points): 13 s on 16 vCPUs (Intel Xeon).", "Together these used 6.9 vCPU-minutes.", "Of these, the runs added for a study of the band edges with spin–orbit coupling (methods run: r²SCAN+SOC) used 3.5 vCPU-minutes.", "A calculation may also rest on runs that weren't added for it."]}}